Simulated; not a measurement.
{"formula": "YSc3Rh4", "space_group": "R-3m", "property": "Bader charges", "method": {"name": "r²SCAN, with Bader's analysis of the density", "program": "our DFT code", "known_error": "In our tests on over 100 crystals, our DFT code's and VASP's mean charges of an element differed by 0.01 e in the median, and by about 0.3 e at most, in perchlorates, where our DFT code's match a calculation with all the electrons."}, "notes": ["Sites are numbered by element in the order of the structure's list, and are given only where an element's atoms differ by 0.05 e or more.", "A Bader charge is not an oxidation state: in a salt it's usually smaller, and in an alloy it also counts how the atoms share the space.", "Our own script averages the atoms' charges, and gives any maximum of the density on a bond between two like atoms of a non-metal or metalloid to those atoms.", "Electrons between the atoms, as in an electride, count as an atom's unless the density has a maximum there."], "structure": {"cell": {"a": 4.609, "c": 22.706}, "sites": [["Y", "3a", 0, 0, 0], ["Sc", "3b", 0, 0, 0.5], ["Sc", "6c", 0, 0, 0.2471], ["Rh", "6c", 0, 0, 0.1275], ["Rh", "6c", 0, 0, 0.3785]], "relaxed_in": "r²SCAN", "starting_structure": "a calculated one from the Alexandria database"}, "values": {"mean_charges_e": {"Y": 1.6, "Sc": 1.57, "Rh": -1.58}, "charges_of_unlike_sites_e": {"Rh1": -1.55, "Rh2": -1.61}, "mean_basin_volumes_Å3": {"Y": 13.6, "Sc": 10.4, "Rh": 23.6}}, "ground_state": {"method": "r²SCAN", "program": "our DFT code", "energy_above_hull_meV_per_atom": 26, "magnetic_order": "none"}, "run_times": {"this_property": ["Our DFT code, r²SCAN single point with Bader charges (8 atoms, 784 k-points): 23 s on 4 vCPUs (AMD EPYC)."]}}